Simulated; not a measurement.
{"formula": "Li4(O2)9", "space_group": "P2_1/c", "property": "electronic permittivity and Born charges", "method": {"name": "HSE06 perturbation theory, with the ions held, on the structure from r²SCAN, in its magnetic order", "program": "dft", "known_error": "In our tests of HSE06 on 15 magnetic insulators, beside four in which it gave no value or didn't finish, the electronic permittivity was typically 6% from the measured one, and no crystal's mean error was much over 10%, except in two compounds of Eu, whose values were 20 and 51% too high."}, "notes": ["The indices and the reflectance, at normal incidence, hold well below the gap and above the vibrations, and the polarisability is by Clausius and Mossotti's relation. A single permittivity is a mean over directions, and the single index and the reflectance follow from the mean electronic permittivity. The principal indices are listed lowest first, and the birefringence is their spread.", "Tensors have x along a and y in the plane of a and b, and a Born tensor is that of the atom at its site's listed position, with a row for each direction of the field. An element's sites are numbered in the structure's order.", "The structure's stability wasn't tested in HSE06.", "The remaining notes are on the crystal's structure and ground state.", "Where the moments lie on non-metals, the gap in r²SCAN can be far narrower than a hybrid functional's.", "r²SCAN can choose the wrong magnetic order, or give one to a crystal that really has none."], "caution": "Some of these results are doubtful; see the notes after them.", "values": {"electronic_permittivity": 3.04, "refractive_index": 1.74, "principal_refractive_indices": [1.623, 1.712, 1.886], "birefringence": 0.263, "reflectance_below_the_gap": 0.074, "electronic_polarisability_Å3_per_formula_unit": 30.1, "electronic_permittivity_tensor": [[3.49, 0, 0.19], [0, 2.63, 0], [0.19, 0, 3.0]], "born_charges_e": [{"site": "Li1", "mean": 0.94, "tensor": [[0.87, -0.09, -0.13], [-0.14, 0.92, 0.13], [0.07, -0.02, 1.02]]}, {"site": "Li2", "mean": 1.32, "tensor": [[1.11, 0.37, 0.19], [-0.15, 1.21, -0.02], [-0.15, 0.1, 1.63]]}, {"site": "O1", "mean": -0.45, "tensor": [[-0.09, 0.33, 0.22], [0.78, -0.74, -0.65], [0.71, -0.57, -0.52]]}, {"site": "O2", "mean": 0.66, "tensor": [[0.7, 0.34, -0.3], [0.89, 0.67, -0.77], [-0.77, -0.65, 0.61]]}, {"site": "O3", "mean": 0.11, "tensor": [[0.14, -0.26, 0.17], [-0.21, 0.18, -0.09], [0.17, -0.17, 0.01]]}, {"site": "O4", "mean": -0.65, "tensor": [[-0.57, 0.17, -0.05], [0, -0.54, 0.02], [0.15, 0.15, -0.83]]}, {"site": "O5", "mean": -0.58, "tensor": [[-0.58, -0.12, -0.05], [0.06, -0.51, -0.12], [-0.12, -0.13, -0.63]]}, {"site": "O6", "mean": -1.39, "tensor": [[-1.47, -0.26, -0.4], [0.03, -0.52, -0.05], [-1.6, -0.57, -2.19]]}, {"site": "O7", "mean": 0.01, "tensor": [[-0.03, 0.04, -0.03], [-0.05, 0.04, 0], [0.01, -0.02, 0.03]]}, {"site": "O8", "mean": -0.01, "tensor": [[0.03, 0.01, 0.01], [0.07, -0.05, -0.04], [-0.02, 0.02, 0]]}, {"site": "O9", "mean": 0.03, "tensor": [[-0.11, -0.39, 0.37], [-0.16, -0.68, -0.26], [1.54, -0.64, 0.87]]}]}, "structure": {"cell": {"a": 4.718, "b": 12.468, "c": 11.308, "beta": 110.67}, "sites": [["Li", "4e", 0.0414, 0.1179, 0.1938], ["Li", "4e", 0.2861, 0.5498, 0.0978], ["O", "4e", -0.0723, 0.2148, 0.4844], ["O", "4e", 0.1924, 0.767, 0.9542], ["O", "4e", 0.051, 0.4984, 0.4571], ["O", "4e", 0.1318, 0.0035, 0.4191], ["O", "4e", 0.2751, 0.4557, 0.8487], ["O", "4e", 0.335, 0.6207, 0.2688], ["O", "4e", 0.2349, 0.1839, 0.8022], ["O", "4e", 0.4156, 0.1309, 0.7739], ["O", "4e", 0.4091, 0.1483, 0.148]], "relaxed_in": "r²SCAN", "starting_structure": "a guess, made by putting other elements into another crystal's structure, and relaxing or resizing it with learned potentials"}, "ground_state": {"method": "r²SCAN", "program": "dft", "energy_above_hull_meV_per_atom": 93, "magnetic_order": "ferromagnetic", "kind_of_order_is_decided_in_this_method": false}, "notes_on_the_results": {"notes": ["Where the gap without exact exchange is narrow or closed, as it is here, HSE06's electronic permittivity can be far off.", "The remaining notes are on the crystal's structure and ground state.", "The crystal's relaxation moved far from the starting structure.", "The magnetic order is undecided, since the lowest states are too close to rank with confidence.", "The gap depends on the order: in r²SCAN and on the same k-points, another state, with opposed spins and no net moment, has a gap that is 0.20 eV wider."]}, "run_times": {"this_property": ["HSE06 single point (44 atoms, 12 k-points, spin-polarised): 3.5 min on 16 vCPUs (Intel Xeon).", "HSE06 DFPT permittivity and Born charges with their ground state (44 atoms, 12 k-points, further k-points of its own for the field's response, spin-polarised): 44 min on 32 vCPUs (Intel Xeon).", "Together these used 24 vCPU-hours."]}}